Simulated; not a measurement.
{"formula": "NbCo6Ga5", "space_group": "Cmmm", "property": "magnetic ground state among collinear orders", "method": {"name": "r²SCAN", "program": "dft", "known_error": "On metals of V to Ni other than oxides and halides in our tests, it told rightly whether a magnet has a net moment or is an antiferromagnet in 82 of 96, made strong magnets' net moments 14% too large on average, and gave moments to 13 of 22 that have no magnetic order. Its competing phases and elements may have used any of our builds. Put on one zero, their energies agreed within 0.13 meV per atom in nine of ten, but about one magnetic run in fifty ended in another state."}, "notes": ["The moments are spins alone, and a site's is that within a sphere whose radius is about 0.4 of its atom's shortest bond.", "A label such as Co1 counts that element's sites, in the structure's order.", "r²SCAN puts the magnetic metals Cr, Fe and Co too low in energy beside many of their compounds, so one that has been made can seem unstable, most of all where that element is among its competing phases.", "Plain r²SCAN's moments in the antiferromagnetic metals that we tested were about right where the measured ones are large, but 1 to 2 μB too high where those are about 2 μB or less. Plain r²SCAN also gives moments, small or large, to many metals that have no magnetic order."], "caution": "Some of these results are doubtful; see the notes after them.", "values": {"magnetic_order": "antiferromagnetic", "kind_of_order_is_decided_in_this_method": true, "net_moment_μB_per_formula_unit": 0.0, "site_moments_μB": {"Co1": [1.0, -1.0], "Co2": [0.97, -0.97]}, "list_of_orders": [{"order": "parallel spins (0.8 μB on Co)", "energy_meV_per_magnetic_atom": 0}, {"order": "the ground state's order (spins opposed in all of the Co1–Co1 pairs at 2.81 Å, 1/3 of the Co2–Co2 pairs at 2.86 Å, none of the Co1–Co2 pairs at 2.92 Å and all of the Co2–Co2 pairs at 2.92 Å)", "energy_meV_per_magnetic_atom": 0.4}, {"order": "spins opposed in none of the Co1–Co1 pairs at 2.81 Å, none of the Co2–Co2 pairs at 2.86 Å, none of the Co1–Co2 pairs at 2.92 Å and all of the Co2–Co2 pairs at 2.92 Å", "energy_meV_per_magnetic_atom": 2.2}]}, "structure": {"cell": {"a": 4.144, "b": 12.457, "c": 5.673}, "sites": [["Nb", "2a", 0, 0, 0], ["Co", "4l", 0, 0.5, 0.2577], ["Co", "8n", 0, 0.1684, 0.2522], ["Ga", "2d", 0, 0, 0.5], ["Ga", "4i", 0, 0.3345, 0], ["Ga", "4j", 0, 0.3333, 0.5]], "relaxed_in": "r²SCAN", "starting_structure": "a calculated one from the Alexandria database"}, "ground_state": {"method": "r²SCAN", "program": "dft", "energy_above_hull_meV_per_atom": 26}, "notes_on_the_results": {"notes": ["By their coarse meshes of k-points, the list's energies can be several meV off.", "Spins are opposed in all of the Co1–Co1 pairs at 2.75 Å and in all of the Co2–Co2 pairs at 2.81 Å. The spins form alternating (001) layers, 2.9 Å apart.", "This is the lowest state found from 36 collinear starts. The list's distances and energies, per Co, are from rougher runs with fewer k-points, on the structure relaxed from parallel spins. With the two compared states relaxed and with the full k-points, this state lies 7.0 meV per Co below parallel spins. The list leaves out further states, from +3.5 up."]}}